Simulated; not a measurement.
{"formula": "CuSeO4·5H2O", "space_group": "P-1", "property": "Bader charges", "method": {"name": "r²SCAN+U+rVV10 (U = 3 eV on Cu), with Bader's analysis of the density", "program": "our DFT code", "known_error": "In our tests on over 100 crystals, our DFT code's and VASP's mean charges of an element differed by 0.01 e in the median, and by about 0.3 e at most, in perchlorates, where our DFT code's match a calculation with all the electrons."}, "notes": ["Sites are numbered by element in the order of the structure's list, and are given only where an element's atoms differ by 0.05 e or more.", "A Bader charge is not an oxidation state: in a salt it's usually smaller, and in an alloy it also counts how the atoms share the space.", "Our own script averages the atoms' charges, and gives any maximum of the density on a bond between two like atoms of a non-metal or metalloid to those atoms.", "The remaining notes are on the crystal's structure and ground state.", "In our tests on ten oxides and oxychlorides of divalent Cu, the gap in r²SCAN with a U missed measured ones by 0.4 eV on average, and was from 1.0 too narrow to 0.4 too wide.", "r²SCAN+U+rVV10 can choose the wrong magnetic order, or give one to a crystal that really has none."], "caution": "The crystal's structure or ground state is in some doubt; see the notes after the results.", "structure": {"cell": {"a": 6.072, "b": 6.112, "c": 10.617, "alpha": 77.07, "beta": 82.06, "gamma": 72.68}, "sites": [["Cu", "1a", 0, 0, 0], ["Cu", "1g", 0, 0.5, 0.5], ["H", "2i", 0.0803, 0.1851, 0.7045], ["H", "2i", 0.1254, 0.3038, 0.086], ["H", "2i", 0.15, 0.6367, 0.888], ["H", "2i", 0.2292, 0.6063, 0.6475], ["H", "2i", 0.2257, 0.7815, 0.5116], ["H", "2i", 0.3233, 0.1851, 0.8694], ["H", "2i", 0.3005, 0.9105, 0.3066], ["H", "2i", 0.3239, 0.1752, 0.6248], ["H", "2i", 0.3373, 0.089, 0.3805], ["H", "2i", 0.4207, 0.9022, 0.8896], ["Se", "2i", 0.3849, 0.5093, 0.2147], ["O", "2i", 0.0144, 0.7277, 0.9346], ["O", "2i", 0.1561, 0.2084, 0.6175], ["O", "2i", 0.1337, 0.6924, 0.5754], ["O", "2i", 0.2059, 0.7736, 0.1836], ["O", "2i", 0.2816, 0.0366, 0.8907], ["O", "2i", 0.332, 0.3843, 0.3651], ["O", "2i", 0.3477, 0.4639, 0.8001], ["O", "2i", 0.3703, 0.3462, 0.1135], ["O", "2i", 0.3728, 0.9209, 0.3808]], "relaxed_in": "r²SCAN+U+rVV10 (U = 3 eV on Cu)", "starting_structure": "a measured one from the Crystallography Open Database"}, "values": {"mean_charges_e": {"Cu": 1.37, "H": 0.64, "Se": 2.96, "O": -1.2}, "charges_of_unlike_sites_e": {"O1": -1.26, "O2": -1.23, "O3": -1.23, "O4": -1.13, "O5": -1.26, "O6": -1.13, "O7": -1.15, "O8": -1.13, "O9": -1.24}, "mean_basin_volumes_Å3": {"Cu": 9.2, "H": 1.7, "Se": 8.5, "O": 16.5}}, "ground_state": {"method": "r²SCAN+U+rVV10", "program": "our DFT code", "energy_above_hull_meV_per_atom": 0, "magnetic_order": "ferromagnetic", "kind_of_order_is_decided_in_this_method": false}, "notes_on_the_results": {"notes": ["The remaining notes are on the crystal's structure and ground state.", "The magnetic order is undecided, since the lowest states are too close to rank with confidence."]}, "run_times": {"this_property": ["Our DFT code, r²SCAN+U+rVV10 single point with Bader charges (42 atoms, 120 k-points, spin-polarised): 63 s on 16 vCPUs (AMD EPYC)."]}}